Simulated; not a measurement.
{"series": "XPS lines: F, at the dangling bond that H102 leaves in a stack of HfO₂/SiO₂ on Si(001), and in stacks of the same bonding, by the channel's share of Ge", "what_changes": "the channel's share of Ge. The atom with the hole differs too, as each member says", "about": "These values are gathered from the members' own records, and the series may have further members that aren't given here. A pair of members is compared in the methods that have both. The methods disagree on it if two put it in opposite orders, each by more than any stated margin, and it's otherwise too close to tell if one is within that margin. Signs are counted likewise. A percentage is null where the mean size is within the margin. Agreement between methods doesn't show that they're right.", "quantities": [{"quantity": "the added atom's F 1s binding energy from the valence edge of the first layer, in eV, with the defect in charge 0", "methods_and_checks": [{"for": ["0%: a dangling bond on Si, backed by two Si and one O, with F (built at H102), 0.2 Å into the Si from interface 1: F290, added, with bonds to one Si"], "about": "XPS binding energies by ΔSCF in VASP 6.6.1, with plane waves to 420 eV and PAW potentials, in the screened hybrid HSE06, the meta-GGA r²SCAN and the GGA PBEsol, each self-consistent. A binding energy is the total energy with one core electron taken from one atom, less the ground state's, with the atoms held. The valence electrons relax about the hole. The hole is spherical and has no spin, and the other core electrons are frozen, so there are no multiplets, spin–orbit splittings, satellites or widths. The structures were relaxed beforehand in our DFT code's HSE06. The runs have the one k-point (¼, ¼, ¼). The electron leaves the cell, and the hole's periodic images are removed by this study's own solution of Komsa and Pasquarello's model, with the layers' calculated optical permittivities. That leaves a lone hole at its nearest interface, with the thick layer on each side going on for ever, and with any layer of under 8.5 Å between them as it is. No layer has free carriers. The defect has the lowest form that a search found near its site, from starts that were built by rule or proposed by learned potentials. It's named as it was built, and its bonds show what it became. Only a few of the added and near atoms have a hole. Most near ones were picked for a bond to an added atom or for the largest change of their potential in our DFT code, so they aren't typical. Each charge has the spin that a search for lower electronic states found in our DFT code, and keeps it with the hole. Of the charges that stayed at the defect, those given are up to three that HSE06 has lowest as the Fermi level crosses the gap of Si, with the one at its top, and the neutral one of a bare O vacancy. None under −4 was tried, and those over +4 only for some impurities and added protons. The defect's own images are removed by that model too, with static permittivities, and its cell is lined up with the clean stack at the far atoms. Each binding energy is calculated as a difference from the same line in a gas, and put on an absolute scale by the measured F 1s at 694.23 eV in HF (as given in Huang, J. Chem. Theory Comput., 20, 7990, 2024). A shift uses no measured value. The valence edge of Si is its bulk's, at the layer's middle in the clean stack, in each functional's own bands, and a crystal's includes spin–orbit coupling. Its distance from this cell's last filled level is our DFT code's, with r²SCAN's for PBEsol. A measurement from the Fermi level is higher by that level's height over the edge. Against measurements, this study's HSE06 values (r²SCAN's at metals) were off on average by 0.32 eV (28.4%) in 55 shifts of atoms at interfaces or defects (with the right sign in 50 of the 51 of 0.3 eV or more), 0.33 eV (12.1%) in 16 shifts between layers (with the right sign in 16 of the 16 of 0.3 eV or more) and 0.42 eV (42% of a typical shift of 1 eV) in 38 lines counted from another element's or from a metal's Fermi level. Our marks are 25% with nine right signs in ten for each of the first two groups, and 0.5 eV for the third. By those, the first misses. Without GeO₂'s values, whose miss led us to change Ge's PAW file, the first group was 0.29 eV (26.6%) off, and the first misses. 49 more measured values have no calculated one. A measured peak's assignment to a bonding is itself often inferred, and some were measured on another shell, as Ga's and Ge's 3d. As a test of the frozen core, HSE06's shifts between gas molecules were set against all-electron ΔSCF in PySCF: F 1s was, on average over 9 shifts, 0.05 eV (3%) off, mostly too large. Each value is one atom's, in one small model, and atoms of one bonding differ by a few tenths of an eV in a glass. The core is frozen but for the hole."}, {"for": ["25%: a dangling bond on Si, backed by one Ge, one O and one Si, with F (built at H102), 0.2 Å into the Si₀.₇₅Ge₀.₂₅ from interface 1: F290, added, with bonds to one Si"], "about": "XPS binding energies by ΔSCF in VASP 6.6.1, with plane waves to 420 eV and PAW potentials, in the screened hybrid HSE06, the meta-GGA r²SCAN and the GGA PBEsol, each self-consistent. A binding energy is the total energy with one core electron taken from one atom, less the ground state's, with the atoms held. The valence electrons relax about the hole. The hole is spherical and has no spin, and the other core electrons are frozen, so there are no multiplets, spin–orbit splittings, satellites or widths. The structures were relaxed beforehand in our DFT code's HSE06. The runs have the one k-point (¼, ¼, ¼). The electron leaves the cell, and the hole's periodic images are removed by this study's own solution of Komsa and Pasquarello's model, with the layers' calculated optical permittivities. That leaves a lone hole at its nearest interface, with the thick layer on each side going on for ever, and with any layer of under 8.5 Å between them as it is. No layer has free carriers. The defect has the lowest form that a search found near its site, from starts that were built by rule or proposed by learned potentials. It's named as it was built, and its bonds show what it became. Only a few of the added and near atoms have a hole. Most near ones were picked for a bond to an added atom or for the largest change of their potential in our DFT code, so they aren't typical. Each charge has the spin that a search for lower electronic states found in our DFT code, and keeps it with the hole. Of the charges that stayed at the defect, those given are up to three that HSE06 has lowest as the Fermi level crosses the gap of Si₀.₇₅Ge₀.₂₅, with the one at its top, and the neutral one of a bare O vacancy. None under −4 was tried, and those over +4 only for some impurities and added protons. The defect's own images are removed by that model too, with static permittivities, and its cell is lined up with the clean stack at the far atoms. Each binding energy is calculated as a difference from the same line in a gas, and put on an absolute scale by the measured F 1s at 694.23 eV in HF (as given in Huang, J. Chem. Theory Comput., 20, 7990, 2024). A shift uses no measured value. The valence edge of Si₀.₇₅Ge₀.₂₅ is its bulk's, at the layer's middle in the clean stack, in each functional's own bands, and a crystal's includes spin–orbit coupling. Its distance from this cell's last filled level is our DFT code's, with r²SCAN's for PBEsol. A measurement from the Fermi level is higher by that level's height over the edge. Against measurements, this study's HSE06 values (r²SCAN's at metals) were off on average by 0.32 eV (28.4%) in 55 shifts of atoms at interfaces or defects (with the right sign in 50 of the 51 of 0.3 eV or more), 0.33 eV (12.1%) in 16 shifts between layers (with the right sign in 16 of the 16 of 0.3 eV or more) and 0.42 eV (42% of a typical shift of 1 eV) in 38 lines counted from another element's or from a metal's Fermi level. Our marks are 25% with nine right signs in ten for each of the first two groups, and 0.5 eV for the third. By those, the first misses. Without GeO₂'s values, whose miss led us to change Ge's PAW file, the first group was 0.29 eV (26.6%) off, and the first misses. 49 more measured values have no calculated one. A measured peak's assignment to a bonding is itself often inferred, and some were measured on another shell, as Ga's and Ge's 3d. As a test of the frozen core, HSE06's shifts between gas molecules were set against all-electron ΔSCF in PySCF: F 1s was, on average over 9 shifts, 0.05 eV (3%) off, mostly too large. Each value is one atom's, in one small model, and atoms of one bonding differ by a few tenths of an eV in a glass. The core is frozen but for the hole."}, {"for": ["50%: a dangling bond on Si, backed by one Ge, one O and one Si, with F (built at H102), 0.2 Å into the Si₀.₅Ge₀.₅ from interface 1: F290, added, with bonds to one Si"], "about": "XPS binding energies by ΔSCF in VASP 6.6.1, with plane waves to 420 eV and PAW potentials, in the screened hybrid HSE06, the meta-GGA r²SCAN and the GGA PBEsol, each self-consistent. A binding energy is the total energy with one core electron taken from one atom, less the ground state's, with the atoms held. The valence electrons relax about the hole. The hole is spherical and has no spin, and the other core electrons are frozen, so there are no multiplets, spin–orbit splittings, satellites or widths. The structures were relaxed beforehand in our DFT code's HSE06. The runs have the one k-point (¼, ¼, ¼). The electron leaves the cell, and the hole's periodic images are removed by this study's own solution of Komsa and Pasquarello's model, with the layers' calculated optical permittivities. That leaves a lone hole at its nearest interface, with the thick layer on each side going on for ever, and with any layer of under 8.5 Å between them as it is. No layer has free carriers. The defect has the lowest form that a search found near its site, from starts that were built by rule or proposed by learned potentials. It's named as it was built, and its bonds show what it became. Only a few of the added and near atoms have a hole. Most near ones were picked for a bond to an added atom or for the largest change of their potential in our DFT code, so they aren't typical. Each charge has the spin that a search for lower electronic states found in our DFT code, and keeps it with the hole. Of the charges that stayed at the defect, those given are up to three that HSE06 has lowest as the Fermi level crosses the gap of Si₀.₅Ge₀.₅, with the one at its top, and the neutral one of a bare O vacancy. None under −4 was tried, and those over +4 only for some impurities and added protons. The defect's own images are removed by that model too, with static permittivities, and its cell is lined up with the clean stack at the far atoms. Each binding energy is calculated as a difference from the same line in a gas, and put on an absolute scale by the measured F 1s at 694.23 eV in HF (as given in Huang, J. Chem. Theory Comput., 20, 7990, 2024). A shift uses no measured value. The valence edge of Si₀.₅Ge₀.₅ is its bulk's, at the layer's middle in the clean stack, in each functional's own bands, and a crystal's includes spin–orbit coupling. Its distance from this cell's last filled level is our DFT code's, with r²SCAN's for PBEsol. A measurement from the Fermi level is higher by that level's height over the edge. Against measurements, this study's HSE06 values (r²SCAN's at metals) were off on average by 0.32 eV (28.4%) in 55 shifts of atoms at interfaces or defects (with the right sign in 50 of the 51 of 0.3 eV or more), 0.33 eV (12.1%) in 16 shifts between layers (with the right sign in 16 of the 16 of 0.3 eV or more) and 0.42 eV (42% of a typical shift of 1 eV) in 38 lines counted from another element's or from a metal's Fermi level. Our marks are 25% with nine right signs in ten for each of the first two groups, and 0.5 eV for the third. By those, the first misses. Without GeO₂'s values, whose miss led us to change Ge's PAW file, the first group was 0.29 eV (26.6%) off, and the first misses. 49 more measured values have no calculated one. A measured peak's assignment to a bonding is itself often inferred, and some were measured on another shell, as Ga's and Ge's 3d. As a test of the frozen core, HSE06's shifts between gas molecules were set against all-electron ΔSCF in PySCF: F 1s was, on average over 9 shifts, 0.05 eV (3%) off, mostly too large. Each value is one atom's, in one small model, and atoms of one bonding differ by a few tenths of an eV in a glass. The core is frozen but for the hole."}], "members": [{"member": "0%: a dangling bond on Si, backed by two Si and one O, with F (built at H102), 0.2 Å into the Si from interface 1: F290, added, with bonds to one Si", "HSE06": 685.12, "r²SCAN": 685.5, "PBEsol": 685.57}, {"member": "25%: a dangling bond on Si, backed by one Ge, one O and one Si, with F (built at H102), 0.2 Å into the Si₀.₇₅Ge₀.₂₅ from interface 1: F290, added, with bonds to one Si", "HSE06": 685.36, "r²SCAN": 685.72, "PBEsol": 685.77}, {"member": "50%: a dangling bond on Si, backed by one Ge, one O and one Si, with F (built at H102), 0.2 Å into the Si₀.₅Ge₀.₅ from interface 1: F290, added, with bonds to one Si", "HSE06": 685.64, "r²SCAN": 685.99, "PBEsol": 686.02}], "agreement": {"margin": 0.1, "all methods": {"on_each_member's_sign": {"agree": 3, "disagree": 0}, "on_each_pair's_order": {"agree": 3, "disagree": 0}}, "r²SCAN against HSE06": {"on_each_member's_sign": {"agree": 3, "disagree": 0}, "on_each_pair's_order": {"agree": 3, "disagree": 0}, "mean_difference": 0.363, "mean_absolute_difference_as_percent_of_the_mean_size": 0.1, "mean_absolute_difference_in_changes_between_members_as_percent_of_their_mean_size": 5.8}, "PBEsol against HSE06": {"on_each_member's_sign": {"agree": 3, "disagree": 0}, "on_each_pair's_order": {"agree": 3, "disagree": 0}, "mean_difference": 0.413, "mean_absolute_difference_as_percent_of_the_mean_size": 0.1, "mean_absolute_difference_in_changes_between_members_as_percent_of_their_mean_size": 13.5}}}, {"quantity": "the change that the defect makes in an atom's O 1s binding energy, in eV, with the defect in charge 0", "methods_and_checks": [{"for": ["0%: a dangling bond on Si, backed by two Si and one O, with F (built at H102), 0.2 Å into the Si from interface 1: O97, 2.1 Å from the defect's centre, with bonds to two Si"], "about": "XPS binding energies by ΔSCF in VASP 6.6.1, with plane waves to 420 eV and PAW potentials, in the screened hybrid HSE06, the meta-GGA r²SCAN and the GGA PBEsol, each self-consistent. A binding energy is the total energy with one core electron taken from one atom, less the ground state's, with the atoms held. The valence electrons relax about the hole. The hole is spherical and has no spin, and the other core electrons are frozen, so there are no multiplets, spin–orbit splittings, satellites or widths. The structures were relaxed beforehand in our DFT code's HSE06. The runs have the one k-point (¼, ¼, ¼). The electron leaves the cell, and the hole's periodic images are removed by this study's own solution of Komsa and Pasquarello's model, with the layers' calculated optical permittivities. That leaves a lone hole at its nearest interface, with the thick layer on each side going on for ever, and with any layer of under 8.5 Å between them as it is. No layer has free carriers. The defect has the lowest form that a search found near its site, from starts that were built by rule or proposed by learned potentials. It's named as it was built, and its bonds show what it became. Only a few of the added and near atoms have a hole. Most near ones were picked for a bond to an added atom or for the largest change of their potential in our DFT code, so they aren't typical. Each charge has the spin that a search for lower electronic states found in our DFT code, and keeps it with the hole. Of the charges that stayed at the defect, those given are up to three that HSE06 has lowest as the Fermi level crosses the gap of Si, with the one at its top, and the neutral one of a bare O vacancy. None under −4 was tried, and those over +4 only for some impurities and added protons. The defect's own images are removed by that model too, with static permittivities, and its cell is lined up with the clean stack at the far atoms. Each binding energy is calculated as a difference from the same line in a gas, and put on an absolute scale by the measured O 1s at 539.9 eV in H₂O (as given in Huang, J. Chem. Theory Comput., 20, 7990, 2024). A shift uses no measured value. The valence edge of Si is its bulk's, at the layer's middle in the clean stack, in each functional's own bands, and a crystal's includes spin–orbit coupling. Its distance from this cell's last filled level is our DFT code's, with r²SCAN's for PBEsol. A measurement from the Fermi level is higher by that level's height over the edge. Against measurements, this study's HSE06 values (r²SCAN's at metals) were off on average by 0.32 eV (28.4%) in 55 shifts of atoms at interfaces or defects (with the right sign in 50 of the 51 of 0.3 eV or more), 0.33 eV (12.1%) in 16 shifts between layers (with the right sign in 16 of the 16 of 0.3 eV or more) and 0.42 eV (42% of a typical shift of 1 eV) in 38 lines counted from another element's or from a metal's Fermi level. Our marks are 25% with nine right signs in ten for each of the first two groups, and 0.5 eV for the third. By those, the first misses. Without GeO₂'s values, whose miss led us to change Ge's PAW file, the first group was 0.29 eV (26.6%) off, and the first misses. 49 more measured values have no calculated one. A measured peak's assignment to a bonding is itself often inferred, and some were measured on another shell, as Ga's and Ge's 3d. Of the shifts in the first two groups, O's 12 were 0.50 eV (32.1%) off. As a test of the frozen core, HSE06's shifts between gas molecules were set against all-electron ΔSCF in PySCF: O 1s was, on average over 15 shifts, 0.02 eV (1%) off. Each value is one atom's, in one small model, and atoms of one bonding differ by a few tenths of an eV in a glass. The core is frozen but for the hole."}, {"for": ["25%: a dangling bond on Si, backed by one Ge, one O and one Si, with F (built at H102), 0.2 Å into the Si₀.₇₅Ge₀.₂₅ from interface 1: O97, 2.1 Å from the defect's centre, with bonds to two Si"], "about": "XPS binding energies by ΔSCF in VASP 6.6.1, with plane waves to 420 eV and PAW potentials, in the screened hybrid HSE06, the meta-GGA r²SCAN and the GGA PBEsol, each self-consistent. A binding energy is the total energy with one core electron taken from one atom, less the ground state's, with the atoms held. The valence electrons relax about the hole. The hole is spherical and has no spin, and the other core electrons are frozen, so there are no multiplets, spin–orbit splittings, satellites or widths. The structures were relaxed beforehand in our DFT code's HSE06. The runs have the one k-point (¼, ¼, ¼). The electron leaves the cell, and the hole's periodic images are removed by this study's own solution of Komsa and Pasquarello's model, with the layers' calculated optical permittivities. That leaves a lone hole at its nearest interface, with the thick layer on each side going on for ever, and with any layer of under 8.5 Å between them as it is. No layer has free carriers. The defect has the lowest form that a search found near its site, from starts that were built by rule or proposed by learned potentials. It's named as it was built, and its bonds show what it became. Only a few of the added and near atoms have a hole. Most near ones were picked for a bond to an added atom or for the largest change of their potential in our DFT code, so they aren't typical. Each charge has the spin that a search for lower electronic states found in our DFT code, and keeps it with the hole. Of the charges that stayed at the defect, those given are up to three that HSE06 has lowest as the Fermi level crosses the gap of Si₀.₇₅Ge₀.₂₅, with the one at its top, and the neutral one of a bare O vacancy. None under −4 was tried, and those over +4 only for some impurities and added protons. The defect's own images are removed by that model too, with static permittivities, and its cell is lined up with the clean stack at the far atoms. Each binding energy is calculated as a difference from the same line in a gas, and put on an absolute scale by the measured O 1s at 539.9 eV in H₂O (as given in Huang, J. Chem. Theory Comput., 20, 7990, 2024). A shift uses no measured value. The valence edge of Si₀.₇₅Ge₀.₂₅ is its bulk's, at the layer's middle in the clean stack, in each functional's own bands, and a crystal's includes spin–orbit coupling. Its distance from this cell's last filled level is our DFT code's, with r²SCAN's for PBEsol. A measurement from the Fermi level is higher by that level's height over the edge. Against measurements, this study's HSE06 values (r²SCAN's at metals) were off on average by 0.32 eV (28.4%) in 55 shifts of atoms at interfaces or defects (with the right sign in 50 of the 51 of 0.3 eV or more), 0.33 eV (12.1%) in 16 shifts between layers (with the right sign in 16 of the 16 of 0.3 eV or more) and 0.42 eV (42% of a typical shift of 1 eV) in 38 lines counted from another element's or from a metal's Fermi level. Our marks are 25% with nine right signs in ten for each of the first two groups, and 0.5 eV for the third. By those, the first misses. Without GeO₂'s values, whose miss led us to change Ge's PAW file, the first group was 0.29 eV (26.6%) off, and the first misses. 49 more measured values have no calculated one. A measured peak's assignment to a bonding is itself often inferred, and some were measured on another shell, as Ga's and Ge's 3d. Of the shifts in the first two groups, O's 12 were 0.50 eV (32.1%) off. As a test of the frozen core, HSE06's shifts between gas molecules were set against all-electron ΔSCF in PySCF: O 1s was, on average over 15 shifts, 0.02 eV (1%) off. Each value is one atom's, in one small model, and atoms of one bonding differ by a few tenths of an eV in a glass. The core is frozen but for the hole."}, {"for": ["50%: a dangling bond on Si, backed by one Ge, one O and one Si, with F (built at H102), 0.2 Å into the Si₀.₅Ge₀.₅ from interface 1: O97, 2.1 Å from the defect's centre, with bonds to two Si"], "about": "XPS binding energies by ΔSCF in VASP 6.6.1, with plane waves to 420 eV and PAW potentials, in the screened hybrid HSE06, the meta-GGA r²SCAN and the GGA PBEsol, each self-consistent. A binding energy is the total energy with one core electron taken from one atom, less the ground state's, with the atoms held. The valence electrons relax about the hole. The hole is spherical and has no spin, and the other core electrons are frozen, so there are no multiplets, spin–orbit splittings, satellites or widths. The structures were relaxed beforehand in our DFT code's HSE06. The runs have the one k-point (¼, ¼, ¼). The electron leaves the cell, and the hole's periodic images are removed by this study's own solution of Komsa and Pasquarello's model, with the layers' calculated optical permittivities. That leaves a lone hole at its nearest interface, with the thick layer on each side going on for ever, and with any layer of under 8.5 Å between them as it is. No layer has free carriers. The defect has the lowest form that a search found near its site, from starts that were built by rule or proposed by learned potentials. It's named as it was built, and its bonds show what it became. Only a few of the added and near atoms have a hole. Most near ones were picked for a bond to an added atom or for the largest change of their potential in our DFT code, so they aren't typical. Each charge has the spin that a search for lower electronic states found in our DFT code, and keeps it with the hole. Of the charges that stayed at the defect, those given are up to three that HSE06 has lowest as the Fermi level crosses the gap of Si₀.₅Ge₀.₅, with the one at its top, and the neutral one of a bare O vacancy. None under −4 was tried, and those over +4 only for some impurities and added protons. The defect's own images are removed by that model too, with static permittivities, and its cell is lined up with the clean stack at the far atoms. Each binding energy is calculated as a difference from the same line in a gas, and put on an absolute scale by the measured O 1s at 539.9 eV in H₂O (as given in Huang, J. Chem. Theory Comput., 20, 7990, 2024). A shift uses no measured value. The valence edge of Si₀.₅Ge₀.₅ is its bulk's, at the layer's middle in the clean stack, in each functional's own bands, and a crystal's includes spin–orbit coupling. Its distance from this cell's last filled level is our DFT code's, with r²SCAN's for PBEsol. A measurement from the Fermi level is higher by that level's height over the edge. Against measurements, this study's HSE06 values (r²SCAN's at metals) were off on average by 0.32 eV (28.4%) in 55 shifts of atoms at interfaces or defects (with the right sign in 50 of the 51 of 0.3 eV or more), 0.33 eV (12.1%) in 16 shifts between layers (with the right sign in 16 of the 16 of 0.3 eV or more) and 0.42 eV (42% of a typical shift of 1 eV) in 38 lines counted from another element's or from a metal's Fermi level. Our marks are 25% with nine right signs in ten for each of the first two groups, and 0.5 eV for the third. By those, the first misses. Without GeO₂'s values, whose miss led us to change Ge's PAW file, the first group was 0.29 eV (26.6%) off, and the first misses. 49 more measured values have no calculated one. A measured peak's assignment to a bonding is itself often inferred, and some were measured on another shell, as Ga's and Ge's 3d. Of the shifts in the first two groups, O's 12 were 0.50 eV (32.1%) off. As a test of the frozen core, HSE06's shifts between gas molecules were set against all-electron ΔSCF in PySCF: O 1s was, on average over 15 shifts, 0.02 eV (1%) off. Each value is one atom's, in one small model, and atoms of one bonding differ by a few tenths of an eV in a glass. The core is frozen but for the hole."}], "members": [{"member": "0%: a dangling bond on Si, backed by two Si and one O, with F (built at H102), 0.2 Å into the Si from interface 1: O97, 2.1 Å from the defect's centre, with bonds to two Si", "HSE06": 0.18, "r²SCAN": 0.17, "PBEsol": 0.16}, {"member": "25%: a dangling bond on Si, backed by one Ge, one O and one Si, with F (built at H102), 0.2 Å into the Si₀.₇₅Ge₀.₂₅ from interface 1: O97, 2.1 Å from the defect's centre, with bonds to two Si", "HSE06": 0.18, "r²SCAN": 0.17, "PBEsol": 0.16}, {"member": "50%: a dangling bond on Si, backed by one Ge, one O and one Si, with F (built at H102), 0.2 Å into the Si₀.₅Ge₀.₅ from interface 1: O97, 2.1 Å from the defect's centre, with bonds to two Si", "HSE06": 0.17, "r²SCAN": 0.17, "PBEsol": 0.15}], "agreement": {"margin": 0.1, "all methods": {"on_each_member's_sign": {"agree": 3, "disagree": 0}, "on_each_pair's_order": {"agree": 0, "disagree": 0, "too_close_to_tell": 3}}, "r²SCAN against HSE06": {"on_each_member's_sign": {"agree": 3, "disagree": 0}, "on_each_pair's_order": {"agree": 0, "disagree": 0, "too_close_to_tell": 3}, "mean_difference": -0.00667, "mean_absolute_difference_as_percent_of_the_mean_size": 3.8, "mean_absolute_difference_in_changes_between_members_as_percent_of_their_mean_size": null}, "PBEsol against HSE06": {"on_each_member's_sign": {"agree": 3, "disagree": 0}, "on_each_pair's_order": {"agree": 0, "disagree": 0, "too_close_to_tell": 3}, "mean_difference": -0.02, "mean_absolute_difference_as_percent_of_the_mean_size": 11.3, "mean_absolute_difference_in_changes_between_members_as_percent_of_their_mean_size": null}}}, {"quantity": "the change that the defect makes in an atom's Si 2p binding energy, in eV, with the defect in charge 0", "methods_and_checks": [{"for": ["0%: a dangling bond on Si, backed by two Si and one O, with F (built at H102), 0.2 Å into the Si from interface 1: Si91, bonded to the added F, with bonds to two Si, one F and one O"], "about": "XPS binding energies by ΔSCF in VASP 6.6.1, with plane waves to 420 eV and PAW potentials, in the screened hybrid HSE06, the meta-GGA r²SCAN and the GGA PBEsol, each self-consistent. A binding energy is the total energy with one core electron taken from one atom, less the ground state's, with the atoms held. The valence electrons relax about the hole. The hole is spherical and has no spin, and the other core electrons are frozen, so there are no multiplets, spin–orbit splittings, satellites or widths. The structures were relaxed beforehand in our DFT code's HSE06. The runs have the one k-point (¼, ¼, ¼). The electron leaves the cell, and the hole's periodic images are removed by this study's own solution of Komsa and Pasquarello's model, with the layers' calculated optical permittivities. That leaves a lone hole at its nearest interface, with the thick layer on each side going on for ever, and with any layer of under 8.5 Å between them as it is. No layer has free carriers. The defect has the lowest form that a search found near its site, from starts that were built by rule or proposed by learned potentials. It's named as it was built, and its bonds show what it became. Only a few of the added and near atoms have a hole. Most near ones were picked for a bond to an added atom or for the largest change of their potential in our DFT code, so they aren't typical. Each charge has the spin that a search for lower electronic states found in our DFT code, and keeps it with the hole. Of the charges that stayed at the defect, those given are up to three that HSE06 has lowest as the Fermi level crosses the gap of Si, with the one at its top, and the neutral one of a bare O vacancy. None under −4 was tried, and those over +4 only for some impurities and added protons. The defect's own images are removed by that model too, with static permittivities, and its cell is lined up with the clean stack at the far atoms. Each binding energy is calculated as a difference from the same line in a gas, and put on an absolute scale by the measured Si 2p at 107.3 eV in SiH₄ (as given in Ozaki, arXiv:1607.05544, 2016). A shift uses no measured value. The valence edge of Si is its bulk's, at the layer's middle in the clean stack, in each functional's own bands, and a crystal's includes spin–orbit coupling. Its distance from this cell's last filled level is our DFT code's, with r²SCAN's for PBEsol. A measurement from the Fermi level is higher by that level's height over the edge. Against measurements, this study's HSE06 values (r²SCAN's at metals) were off on average by 0.32 eV (28.4%) in 55 shifts of atoms at interfaces or defects (with the right sign in 50 of the 51 of 0.3 eV or more), 0.33 eV (12.1%) in 16 shifts between layers (with the right sign in 16 of the 16 of 0.3 eV or more) and 0.42 eV (42% of a typical shift of 1 eV) in 38 lines counted from another element's or from a metal's Fermi level. Our marks are 25% with nine right signs in ten for each of the first two groups, and 0.5 eV for the third. By those, the first misses. Without GeO₂'s values, whose miss led us to change Ge's PAW file, the first group was 0.29 eV (26.6%) off, and the first misses. 49 more measured values have no calculated one. A measured peak's assignment to a bonding is itself often inferred, and some were measured on another shell, as Ga's and Ge's 3d. Of the shifts in the first two groups, Si's 36 were 0.20 eV (10.8%) off. As a test of the frozen core, HSE06's shifts between gas molecules were set against all-electron ΔSCF in PySCF: Si 2p was, on average over 5 shifts, 0.26 eV (12%) too large. Each value is one atom's, in one small model, and atoms of one bonding differ by a few tenths of an eV in a glass. The core is frozen but for the hole."}, {"for": ["25%: a dangling bond on Si, backed by one Ge, one O and one Si, with F (built at H102), 0.2 Å into the Si₀.₇₅Ge₀.₂₅ from interface 1: Si91, bonded to the added F, with bonds to one F, one Ge, one O and one Si"], "about": "XPS binding energies by ΔSCF in VASP 6.6.1, with plane waves to 420 eV and PAW potentials, in the screened hybrid HSE06, the meta-GGA r²SCAN and the GGA PBEsol, each self-consistent. A binding energy is the total energy with one core electron taken from one atom, less the ground state's, with the atoms held. The valence electrons relax about the hole. The hole is spherical and has no spin, and the other core electrons are frozen, so there are no multiplets, spin–orbit splittings, satellites or widths. The structures were relaxed beforehand in our DFT code's HSE06. The runs have the one k-point (¼, ¼, ¼). The electron leaves the cell, and the hole's periodic images are removed by this study's own solution of Komsa and Pasquarello's model, with the layers' calculated optical permittivities. That leaves a lone hole at its nearest interface, with the thick layer on each side going on for ever, and with any layer of under 8.5 Å between them as it is. No layer has free carriers. The defect has the lowest form that a search found near its site, from starts that were built by rule or proposed by learned potentials. It's named as it was built, and its bonds show what it became. Only a few of the added and near atoms have a hole. Most near ones were picked for a bond to an added atom or for the largest change of their potential in our DFT code, so they aren't typical. Each charge has the spin that a search for lower electronic states found in our DFT code, and keeps it with the hole. Of the charges that stayed at the defect, those given are up to three that HSE06 has lowest as the Fermi level crosses the gap of Si₀.₇₅Ge₀.₂₅, with the one at its top, and the neutral one of a bare O vacancy. None under −4 was tried, and those over +4 only for some impurities and added protons. The defect's own images are removed by that model too, with static permittivities, and its cell is lined up with the clean stack at the far atoms. Each binding energy is calculated as a difference from the same line in a gas, and put on an absolute scale by the measured Si 2p at 107.3 eV in SiH₄ (as given in Ozaki, arXiv:1607.05544, 2016). A shift uses no measured value. The valence edge of Si₀.₇₅Ge₀.₂₅ is its bulk's, at the layer's middle in the clean stack, in each functional's own bands, and a crystal's includes spin–orbit coupling. Its distance from this cell's last filled level is our DFT code's, with r²SCAN's for PBEsol. A measurement from the Fermi level is higher by that level's height over the edge. Against measurements, this study's HSE06 values (r²SCAN's at metals) were off on average by 0.32 eV (28.4%) in 55 shifts of atoms at interfaces or defects (with the right sign in 50 of the 51 of 0.3 eV or more), 0.33 eV (12.1%) in 16 shifts between layers (with the right sign in 16 of the 16 of 0.3 eV or more) and 0.42 eV (42% of a typical shift of 1 eV) in 38 lines counted from another element's or from a metal's Fermi level. Our marks are 25% with nine right signs in ten for each of the first two groups, and 0.5 eV for the third. By those, the first misses. Without GeO₂'s values, whose miss led us to change Ge's PAW file, the first group was 0.29 eV (26.6%) off, and the first misses. 49 more measured values have no calculated one. A measured peak's assignment to a bonding is itself often inferred, and some were measured on another shell, as Ga's and Ge's 3d. Of the shifts in the first two groups, Si's 36 were 0.20 eV (10.8%) off. As a test of the frozen core, HSE06's shifts between gas molecules were set against all-electron ΔSCF in PySCF: Si 2p was, on average over 5 shifts, 0.26 eV (12%) too large. Each value is one atom's, in one small model, and atoms of one bonding differ by a few tenths of an eV in a glass. The core is frozen but for the hole."}, {"for": ["50%: a dangling bond on Si, backed by one Ge, one O and one Si, with F (built at H102), 0.2 Å into the Si₀.₅Ge₀.₅ from interface 1: Si91, bonded to the added F, with bonds to one F, one Ge, one O and one Si"], "about": "XPS binding energies by ΔSCF in VASP 6.6.1, with plane waves to 420 eV and PAW potentials, in the screened hybrid HSE06, the meta-GGA r²SCAN and the GGA PBEsol, each self-consistent. A binding energy is the total energy with one core electron taken from one atom, less the ground state's, with the atoms held. The valence electrons relax about the hole. The hole is spherical and has no spin, and the other core electrons are frozen, so there are no multiplets, spin–orbit splittings, satellites or widths. The structures were relaxed beforehand in our DFT code's HSE06. The runs have the one k-point (¼, ¼, ¼). The electron leaves the cell, and the hole's periodic images are removed by this study's own solution of Komsa and Pasquarello's model, with the layers' calculated optical permittivities. That leaves a lone hole at its nearest interface, with the thick layer on each side going on for ever, and with any layer of under 8.5 Å between them as it is. No layer has free carriers. The defect has the lowest form that a search found near its site, from starts that were built by rule or proposed by learned potentials. It's named as it was built, and its bonds show what it became. Only a few of the added and near atoms have a hole. Most near ones were picked for a bond to an added atom or for the largest change of their potential in our DFT code, so they aren't typical. Each charge has the spin that a search for lower electronic states found in our DFT code, and keeps it with the hole. Of the charges that stayed at the defect, those given are up to three that HSE06 has lowest as the Fermi level crosses the gap of Si₀.₅Ge₀.₅, with the one at its top, and the neutral one of a bare O vacancy. None under −4 was tried, and those over +4 only for some impurities and added protons. The defect's own images are removed by that model too, with static permittivities, and its cell is lined up with the clean stack at the far atoms. Each binding energy is calculated as a difference from the same line in a gas, and put on an absolute scale by the measured Si 2p at 107.3 eV in SiH₄ (as given in Ozaki, arXiv:1607.05544, 2016). A shift uses no measured value. The valence edge of Si₀.₅Ge₀.₅ is its bulk's, at the layer's middle in the clean stack, in each functional's own bands, and a crystal's includes spin–orbit coupling. Its distance from this cell's last filled level is our DFT code's, with r²SCAN's for PBEsol. A measurement from the Fermi level is higher by that level's height over the edge. Against measurements, this study's HSE06 values (r²SCAN's at metals) were off on average by 0.32 eV (28.4%) in 55 shifts of atoms at interfaces or defects (with the right sign in 50 of the 51 of 0.3 eV or more), 0.33 eV (12.1%) in 16 shifts between layers (with the right sign in 16 of the 16 of 0.3 eV or more) and 0.42 eV (42% of a typical shift of 1 eV) in 38 lines counted from another element's or from a metal's Fermi level. Our marks are 25% with nine right signs in ten for each of the first two groups, and 0.5 eV for the third. By those, the first misses. Without GeO₂'s values, whose miss led us to change Ge's PAW file, the first group was 0.29 eV (26.6%) off, and the first misses. 49 more measured values have no calculated one. A measured peak's assignment to a bonding is itself often inferred, and some were measured on another shell, as Ga's and Ge's 3d. Of the shifts in the first two groups, Si's 36 were 0.20 eV (10.8%) off. As a test of the frozen core, HSE06's shifts between gas molecules were set against all-electron ΔSCF in PySCF: Si 2p was, on average over 5 shifts, 0.26 eV (12%) too large. Each value is one atom's, in one small model, and atoms of one bonding differ by a few tenths of an eV in a glass. The core is frozen but for the hole."}], "members": [{"member": "0%: a dangling bond on Si, backed by two Si and one O, with F (built at H102), 0.2 Å into the Si from interface 1: Si91, bonded to the added F, with bonds to two Si, one F and one O", "HSE06": 0.94, "r²SCAN": 0.92, "PBEsol": 0.86}, {"member": "25%: a dangling bond on Si, backed by one Ge, one O and one Si, with F (built at H102), 0.2 Å into the Si₀.₇₅Ge₀.₂₅ from interface 1: Si91, bonded to the added F, with bonds to one F, one Ge, one O and one Si", "HSE06": 0.94, "r²SCAN": 0.92, "PBEsol": 0.85}, {"member": "50%: a dangling bond on Si, backed by one Ge, one O and one Si, with F (built at H102), 0.2 Å into the Si₀.₅Ge₀.₅ from interface 1: Si91, bonded to the added F, with bonds to one F, one Ge, one O and one Si", "HSE06": 0.93, "r²SCAN": 0.91, "PBEsol": 0.85}], "agreement": {"margin": 0.1, "all methods": {"on_each_member's_sign": {"agree": 3, "disagree": 0}, "on_each_pair's_order": {"agree": 0, "disagree": 0, "too_close_to_tell": 3}}, "r²SCAN against HSE06": {"on_each_member's_sign": {"agree": 3, "disagree": 0}, "on_each_pair's_order": {"agree": 0, "disagree": 0, "too_close_to_tell": 3}, "mean_difference": -0.02, "mean_absolute_difference_as_percent_of_the_mean_size": 2.1, "mean_absolute_difference_in_changes_between_members_as_percent_of_their_mean_size": null}, "PBEsol against HSE06": {"on_each_member's_sign": {"agree": 3, "disagree": 0}, "on_each_pair's_order": {"agree": 0, "disagree": 0, "too_close_to_tell": 3}, "mean_difference": -0.0833, "mean_absolute_difference_as_percent_of_the_mean_size": 8.9, "mean_absolute_difference_in_changes_between_members_as_percent_of_their_mean_size": null}}}]}